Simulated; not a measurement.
{"formula": "PN2H", "space_group": "P2_12_12_1", "property": "band gap", "method": {"name": "HSE06, without phonons or spin–orbit coupling, but for the values that name the coupling", "program": "dft"}, "structure": {"cell": {"a": 4.682, "b": 4.697, "c": 7.045}, "sites": [["P", "4a", 0.0191, 0.2395, 0.3849], ["N", "4a", 0.1473, 0.4827, 0.2359], ["N", "4a", 0.2134, 0.8986, 0.9894], ["H", "4a", 0.1467, 0.5492, 0.6944]], "relaxed_in": "r²SCAN", "starting_structure": "a calculated one from the Materials Project"}, "values": {"band_gap_eV": 6.27, "gap_type": "direct", "valence_top_at": "Γ", "conduction_bottom_at": "Γ", "least_direct_gap_eV": 6.27, "band_gap_with_spin_orbit_eV": 6.27}, "ground_state": {"method": "r²SCAN", "program": "dft", "energy_above_hull_meV_per_atom": 0, "band_gap_eV": 5.4, "magnetic_order": "none"}, "notes_on_the_results": {"notes": ["Spin–orbit coupling doesn't change the gap in r²SCAN on this structure, and so is taken not to change HSE06's."], "on_the_method": {"known_error": "In our tests on 19 crystals other than halides to which it gave over 6 eV, HSE06 missed the measured gap, mostly an edge of absorption, by 0.65 eV on average, and was usually too narrow."}}, "run_times": {"this_property": ["HSE06 single point with band energies (16 atoms, 32 k-points, bands at 1 k-point): 6 s on 16 vCPUs (AMD EPYC).", "r²SCAN+SOC single point with band energies (16 atoms, 72 k-points, with a search for the band edges over many further k-points): 20 s on 16 vCPUs (AMD EPYC).", "Together these used 6.9 vCPU-minutes.", "Of these, the runs added for a study of the band edges with spin–orbit coupling (methods run: r²SCAN+SOC) used 5.3 vCPU-minutes.", "A calculation may also rest on runs that weren't added for it."]}}